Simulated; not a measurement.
{"title": "Selective deposition: binding and first reactions of aniline on amorphous WO₃ with 4.1 OH per nm² (a model of tungsten's native oxide)", "notation": "A star marks what is bound to the surface.", "series": [{"series": "Selective deposition: aniline on each surface", "what_changes": "the surface"}, {"series": "Selective deposition: each inhibitor on amorphous WO₃ with 4.1 OH per nm² (a model of tungsten's native oxide)", "what_changes": "the inhibitor"}], "method": {"slab": "The slab is a free film of fixed area, which a learned potential quenched from the melt, gave three split water molecules on top, and annealed. r²SCAN+rVV10 then relaxed it, and found no lower form in three anneals of 2 ps from 700 K. Its lower part is held, and its back is bare. For this record DFT relaxed all but the 41 held atoms of the slab's 105 (W₂₄H₆O₇₅), in a periodic cell of 13.00 by 13.00 Å at 120° (1.46 nm²) that is 32.5 Å high.", "dft": "Plane-wave PAW DFT, with a cutoff of 540 eV (around which the plane waves fade out), the Γ point alone, Gaussian smearing of 0.01 eV and a dipole correction. Each gas is one molecule in a box, at the same cutoff. Structures were converged on r²SCAN+rVV10's own forces, to 0.03 eV/Å unless a doubt says otherwise, by our optimiser, in which a learned potential only chooses the next point. Each energy is then a single point with a search for lower electronic states, magnetic ones included. The values in HSE06-D3(BJ), optB88-vdW, rev-vdW-DF2 and ωB97M-V are such single points on r²SCAN+rVV10's structures, and not those methods' own minima or saddles. ωB97M-V was run only where r²SCAN+rVV10 gives the slab a gap of over 1.2 eV in all the states concerned.", "search_for_poses": "Poses of the whole molecule were proposed by the learned potential PET-MAD-S 1.6.0 and another learned potential, from 240 starts and by brief heating. DFT relaxed 6 of the lowest. The bound state is the lowest that stayed whole, of those and of the reactions' own starts, and a lower one may exist.", "search_for_reactions": "The sorts of reaction were chosen by rule, from the molecule's groups and the face's sites. Each was searched with the potential PET-MAD (PET-MAD-S 1.6, learned from r²SCAN without spin), with D3(BJ) added, from many docked starts at a few sites of each kind and from the lowest poses, by climbing from half-made bonds and by driving them. A second search with a learned potential proposed further paths. DFT followed the likeliest paths of the likeliest sorts, going by their tops and by how firmly their products are held. A product is its own path's, where one was joined, and a lower one may lie at another site. A saddle has a negative curvature in DFT, and was followed down on both sides. No barrier was searched for between the gas, the bound state and a path's own start. A lower path, or another reaction altogether, may exist.", "warnings": "The optimiser's points go through the program's interface for dynamics, which can warn of a trajectory's energy whenever the search jumps to an unrelated structure. A real change of electronic state at a given structure shows against its single point, and is then listed as a doubt.", "states": "All of these are r²SCAN+rVV10's, unless a key names another method. An atom's number is its place in the cell, and a bonded neighbour is any atom within about 1.3 times the sum of the covalent radii, which at a saddle can be a mere contact. Energies count from the surface before the step, with any arriving gas far away. An imaginary wavenumber is from DFT's curvature along a direction that the optimiser's model gave, so its size is a lower limit. A slab's gap and edges are those of the whole thin slab at its k-points, surface states and underside included, so they aren't the material's own. Where a molecule has no bound empty level, its LUMO is a state of its box. The dipole is the whole cell's, and is positive where its positive end is on top. Positions are those of the molecule and the atoms that hold it, with the vacuum along +z."}, "known_errors": ["This method's transition states missed our check against measurements: r²SCAN+rVV10 put 18 of 19, mostly of small molecules on silicon and metals, lower against the gas than experiments do, and was off by 0.38 eV on average (76% of their mean size, or 3.7 decades in a rate at 250 °C), and rev-vdW-DF2 by 0.30 eV (59%). A second check judged r²SCAN+rVV10's mean errors by pass marks that we fixed beforehand. Its measurements are mostly of small molecules, and its desorptions mostly of weakly bound ones, near 200 K. The 55 free-energy barriers to desorption from metals were 22% off, mostly too high, which passes, but is no better than guessing one value for all (rev-vdW-DF2 was 30% off, mostly too low, and misses). Without Au and Ag r²SCAN+rVV10's error is 32%, which would miss. The 31 on bare oxides and graphite were 18% off, which passes (rev-vdW-DF2 was 29% off, and misses). The 20 prefactors of desorption were 1.5 decades off, mostly too high, which only just passes, but is no better than guessing one value for all. The 16 free-energy barriers to a first reaction on metals were 26% off, mostly too low, which misses (rev-vdW-DF2 was 26% off, mostly too low, and misses). The 14 free-energy barriers to a layer's decomposition on metals were 51% off, mostly too high, which misses, and is no better than guessing one value for all (rev-vdW-DF2 was 50% off, and misses). The worst was four times too high, in a perfect layer that left its fragments no free site, and 3 more layers gave no value. The 10 chances that a precursor reacts at a collision were 4.2 decades off, too high in 8, which misses, and is no better than guessing one value for all (rev-vdW-DF2 was 4.0 decades off, too high in 8, and misses). About half of those references are our estimates from the dose that saturates a face, whereas the calculation is for its best site. The 12 chances that H₂ or CH₄ reacts at a collision with a metal were 1.6 decades off, too high in 12, which passes (rev-vdW-DF2 was 1.0 decades off, too high in 10, and passes). The 43 full layers' densities were 27% off, which misses. On metals the outcome was right for 42 of 43 molecules that react on heating, and 18 of 27 that leave whole, which misses. Another 5 of its slowest cases hadn't ended. No rate was checked for a precursor of Mo, Ru or Hf, on a native oxide, or for any precursor on a layer.", "In r²SCAN+rVV10, 39 bound states moved by 0.02 eV on average (1% of the binding), and by 0.2 eV at most. The tops of 34 fastest reactions moved by 0.11 eV (11% of the barrier): four were lower by 0.1 to 0.5 eV, and three were higher, the worst by 0.8 and 1.2 eV. Once a slower reaction's top fell by 0.5 eV, which made it the fastest. Both searches share their potentials and their rules for sites, so they can miss the same path.", "Outside the rates, energies are electronic ones, extrapolated to no smearing, with no zero-point, thermal or entropy terms and no spin–orbit coupling. They hold for this slab and coverage, and the slab's size wasn't varied for this case.", "The face is one ideal slab, without steps, defects or impurities other than any that its description names, and it carries one such molecule in each cell.", "These are calculated steps on ideal slabs, and no forecast of whether or where a film grows, even where the methods agree. A rule that we built on such steps called 22 of 50 published cases of selective deposition rightly (44%), where always saying “no selectivity” gets 25."], "doubts": ["This is one patch of 1.5 nm² of one glass, whose sites differ from each other and from other patches'. All of its W is W(VI), where a real native oxide has lower oxides and the metal beneath it, which can take or give electrons.", "Some of these results are doubtful; see the notes after them."], "binding": {"value": {"quantity": "adsorption energy, which is negative where it binds. With its sign turned it's the barrier to desorption, if none lies in the way of adsorption", "eV": {"r²SCAN+rVV10": -1.09, "HSE06-D3(BJ)": -1.11, "optB88-vdW": -1.18, "rev-vdW-DF2": -0.98, "ωB97M-V": -1.07}, "agreement": "The slab's 5 methods with dispersion agree on the sign, and span 0.20 eV, or 18% of r²SCAN+rVV10's value."}, "relaxed_poses_above_the_lowest_in_r²SCAN+rVV10_eV": "0.00 (it reacted), 0.18 (it reacted), 0.22, 0.30, 0.35, 0.47. These are the relaxations' own energies, before any search for a lower magnetic state.", "held_by": "1 hydrogen bond between its N and the face's H and 1 hydrogen bond between its H and the face's O", "shortest_distances_Å": {"its N to the face's H": 1.61, "its H to the face's O": 2.29}, "states": {"the surface alone": {"bonded_neighbours_Å": {"H102": "O56 0.98", "H104": "O103 0.98"}, "bader_charges_e": {"H102": 0.65, "H104": 0.65}, "gap_eV": {"r²SCAN+rVV10": 2.83, "HSE06-D3(BJ)": 3.83}, "band_edges_from_the_vacuum_eV": {"r²SCAN+rVV10": {"highest_filled": -8.19, "lowest_empty": -5.36}, "HSE06-D3(BJ)": {"highest_filled": -8.97, "lowest_empty": -5.14}}, "dipole_e_Å": 0.36}, "the free molecule": {"bonded_neighbours_Å": {"N106": "H113 1.01, H114 1.01, C107 1.39", "C112": "H119 1.08, C111 1.39, C107 1.40"}, "bader_charges_e": {"N106": -1.15, "C112": -0.02}, "homo_lumo_gap_eV": {"r²SCAN+rVV10": 4.29, "HSE06-D3(BJ)": 5.05}}, "the bound molecule": {"bonded_neighbours_Å": {"H102": "O56 0.97", "H104": "O103 1.03", "N106": "H114 1.01, H113 1.02, C107 1.42", "C112": "H119 1.08, C111 1.39, C107 1.40"}, "bader_charges_e": {"H102": 0.64, "H104": 0.63, "N106": -1.14, "C112": -0.06, "sum over the atoms from the gas": 0.14}, "gap_eV": {"r²SCAN+rVV10": 1.47, "HSE06-D3(BJ)": 2.14}, "dipole_e_Å": 0.86}}, "vibrations": {"method": "r²SCAN+rVV10, harmonic, with imaginary wavenumbers written as negative", "moving_atoms": "C6H8N", "zero_point_energy_less_the_reactants_eV": 0.04, "wavenumbers_per_cm": [3561, 3469, 3195, 3182, 3175, 3170, 3152, 2368, 1642, 1632, 1620, 1523, 1496, 1376, 1364, 1281, 1255, 1200, 1198, 1182, 1121, 1078, 1050, 1021, 1008, 984, 944, 895, 847, 817, 760, 716, 633, 545, 514, 460, 417, 376, 275, 155, 100, 84, 80, 61, 43]}, "positions_Å": "O56 -2.84 3.64 16.54; H102 -2.30 3.98 17.27; O103 1.31 4.68 15.95; H104 0.74 5.34 16.51; N106 0.10 6.43 17.49; C107 -1.18 6.11 18.02; C108 -2.32 6.77 17.58; C109 -3.57 6.42 18.09; C110 -3.69 5.42 19.04; C111 -2.55 4.74 19.47; C112 -1.30 5.07 18.96; H113 0.08 7.28 16.95; H114 0.81 6.51 18.21; H115 -2.23 7.58 16.86; H116 -4.45 6.95 17.73; H117 -4.66 5.15 19.42; H118 -2.63 3.95 20.20; H119 -0.41 4.54 19.29"}, "notes_on_the_binding": ["HSE06-D3(BJ)'s values are less sure, since the program warned of the surface alone and the bound molecule (dispersion reference change)."], "reactions": [{"sort": "a reaction in which the face's O–H bond parts", "equation": "aniline → C₆H₇N(H)*, with what it took from the face in brackets", "reacting_bonds": {"where_the_path's_search_began": "as in a pose that reacted while it was relaxed", "bonds_to_form": ["N106–H99"], "bonds_to_break": ["O4–H99"]}, "outcome": "No barrier was found along this path. DFT followed it downhill to the reacted state. It starts 0.43 eV below the reactants apart, with the gas's nearest atom 2.3 Å from one of the surface's.", "values": [{"quantity": "reaction energy with all the products on the surface, from the reactants apart", "eV": {"r²SCAN+rVV10": -1.31, "HSE06-D3(BJ)": -1.32, "optB88-vdW": -1.45, "rev-vdW-DF2": -1.26, "ωB97M-V": -1.31}, "agreement": "The slab's 5 methods with dispersion agree on the sign, and span 0.19 eV, or 15% of r²SCAN+rVV10's value."}], "notes": ["HSE06-D3(BJ)'s values are less sure, since the program warned of the surface before the step and the path's end (dispersion reference change)."], "states": [{"state": "the path's start", "is": "no minimum, but the point from which DFT's free relaxation began, as the potential's search placed it", "energy_eV": -0.43, "lengths_Å": {"N106–H99": 4.01, "O4–H99": 0.97}}, {"state": "the path's end", "is": "a minimum", "energy_eV": -1.31, "lengths_Å": {"N106–H99": 1.06, "O4–H99": 1.66}, "bonded_neighbours_Å": {"O4": "W5 1.77", "H99": "N106 1.06", "N106": "H114 1.02, H113 1.04, H99 1.06, C107 1.46"}, "bader_charges_e": {"O4": -1.02, "H99": 0.53, "N106": -1.14, "sum over the atoms from the gas": 0.36}, "gap_eV": {"r²SCAN+rVV10": 2.57, "HSE06-D3(BJ)": 3.25}, "dipole_e_Å": 1.07}], "positions_Å": {"the path's end": "O4 -0.50 7.25 14.77; W5 -0.71 8.15 13.26; H99 -1.72 7.11 15.89; N106 -2.22 7.02 16.82; C107 -1.20 6.79 17.84; C108 -1.21 5.63 18.58; C109 -0.17 5.41 19.48; C110 0.84 6.35 19.62; C111 0.83 7.52 18.87; C112 -0.20 7.75 17.97; H113 -2.77 7.88 16.99; H114 -2.86 6.22 16.73; H115 -1.99 4.89 18.43; H116 -0.15 4.50 20.06; H117 1.65 6.17 20.32; H118 1.62 8.24 18.96; H119 -0.21 8.64 17.35"}}, {"sort": "scission of its N–H bond", "equation": "aniline → NHPh* + H*, by N–H scission", "reacting_bonds": {"where_the_path's_search_began": "with the molecule's H brought to an O atom bonded to two W, and its N to a W atom bonded to four O, across the bond between those", "bonds_to_form": ["H114–O63", "N106–W29"], "bonds_to_break": ["N106–H114"], "bonds_free_to_break_or_stay": ["O63–W29"]}, "outcome": "One saddle was found on the path.", "values": [{"quantity": "barrier, from the bound molecule to the highest saddle", "eV": {"r²SCAN+rVV10": 1.67, "HSE06-D3(BJ)": 1.67, "optB88-vdW": 1.67, "rev-vdW-DF2": 1.62}, "agreement": "The slab's 4 methods with dispersion span 0.05 eV, or 3% of r²SCAN+rVV10's value."}, {"quantity": "energy of the highest saddle, from the reactants apart", "eV": {"r²SCAN+rVV10": 0.57, "HSE06-D3(BJ)": 0.56, "optB88-vdW": 0.49, "rev-vdW-DF2": 0.64}, "agreement": "The slab's 4 methods with dispersion agree on the sign, and span 0.15 eV, or 26% of r²SCAN+rVV10's value."}, {"quantity": "reaction energy with all the products on the surface, from the reactants apart", "eV": {"r²SCAN+rVV10": -0.45, "HSE06-D3(BJ)": -0.52, "optB88-vdW": -0.58, "rev-vdW-DF2": -0.37}, "agreement": "The slab's 4 methods with dispersion agree on the sign, and span 0.21 eV, or 47% of r²SCAN+rVV10's value."}], "notes": ["HSE06-D3(BJ)'s values are less sure, since the program warned of the surface before the step, the path's start, the saddle and the path's end (dispersion reference change)."], "states": [{"state": "the saddle", "is": "a saddle", "energy_eV": 0.58, "lengths_Å": {"H114–O63": 1.12, "N106–W29": 2.13, "N106–H114": 1.39, "O63–W29": 2.1}, "angles_deg": {"N106–H114–O63": 136, "W29–O63–H114": 81, "H114–N106–W29": 75, "O63–W29–N106": 67}, "imaginary_wavenumber_per_cm": 815, "bonded_neighbours_Å": {"W29": "O74 1.70, O18 1.79, O26 1.84, O63 2.10, N106 2.13", "O63": "H114 1.12, W69 2.03, W29 2.10", "N106": "H113 1.02, C107 1.41, W29 2.13", "H114": "O63 1.12"}, "bader_charges_e": {"W29": 2.96, "O63": -1.23, "N106": -1.28, "H114": 0.58, "sum over the atoms from the gas": 0.16}, "gap_eV": {"r²SCAN+rVV10": 1.03, "HSE06-D3(BJ)": 1.67}, "dipole_e_Å": 0.74}, {"state": "the path's end", "is": "a minimum", "energy_eV": -0.45, "lengths_Å": {"H114–O63": 0.97, "N106–W29": 1.95, "N106–H114": 3.02, "O63–W29": 2.35}, "bonded_neighbours_Å": {"W29": "O74 1.69, O26 1.82, O18 1.85, O63 2.35, N106 1.95", "O63": "H114 0.97, W69 2.08, W29 2.35", "N106": "H113 1.01, C107 1.40, W29 1.95", "H114": "O63 0.97"}, "bader_charges_e": {"W29": 2.92, "O63": -1.24, "N106": -1.26, "H114": 0.61, "sum over the atoms from the gas": 0.31}, "gap_eV": {"r²SCAN+rVV10": 1.21, "HSE06-D3(BJ)": 1.8}, "dipole_e_Å": 0.64}]}, {"sort": "condensation of its N–H with the face's O–H group", "equation": "OH* + aniline → NHPh* + H₂O", "outcome": "DFT joined no sound path from the reactants to the product. Nor did it find a saddle near the proposed top. The product has a lower form, which a learned potential found and DFT relaxed, and the way to it wasn't calculated.", "doubts": ["Some of these results are doubtful; see the notes after them."], "values": [{"quantity": "barrier, from the bound molecule to the constrained top", "eV": {"r²SCAN+rVV10": 1.73, "HSE06-D3(BJ)": 1.69, "optB88-vdW": 1.77, "rev-vdW-DF2": 1.71}, "agreement": "The slab's 4 methods with dispersion span 0.08 eV, or 5% of r²SCAN+rVV10's value."}, {"quantity": "energy of the constrained top, from the reactants apart", "eV": {"r²SCAN+rVV10": 0.64, "HSE06-D3(BJ)": 0.58, "optB88-vdW": 0.58, "rev-vdW-DF2": 0.73}, "agreement": "The slab's 4 methods with dispersion agree on the sign, and span 0.15 eV, or 23% of r²SCAN+rVV10's value."}, {"quantity": "reaction energy with the by-product in the gas, from the reactants apart", "eV": {"r²SCAN+rVV10": 0.01, "HSE06-D3(BJ)": -0.2, "optB88-vdW": -0.13, "rev-vdW-DF2": 0.01, "ωB97M-V": -0.03}, "agreement": "The slab's 5 methods with dispersion lie on both sides of zero, and span 0.21 eV."}, {"quantity": "the same, with the product in its settled form", "eV": {"r²SCAN+rVV10": -0.09, "HSE06-D3(BJ)": -0.12, "optB88-vdW": -0.23, "rev-vdW-DF2": -0.08, "ωB97M-V": -0.12}, "agreement": "The slab's 5 methods with dispersion agree on the sign, and span 0.15 eV, about a value near zero."}], "notes": ["HSE06-D3(BJ)'s values are less sure, since the program warned of the surface before the step, the surface after the step, the constrained top and the settled product (dispersion reference change)."], "states": [{"state": "the constrained top", "lengths_Å": {"H113–O54": 1.1, "W25–N106": 2.31, "N106–H113": 1.45, "W25–O54": 2.08}, "bonded_neighbours_Å": {"W25": "O10 1.85, O12 1.91, O35 1.93, O60 1.96, O103 2.03, O54 2.08, N106 2.31", "O54": "H105 0.98, H113 1.10, W25 2.08", "N106": "H114 1.01, C107 1.40, W25 2.31", "H113": "O54 1.10"}, "bader_charges_e": {"W25": 3.05, "O54": -1.21, "N106": -1.22, "H113": 0.61}, "gap_eV": {"r²SCAN+rVV10": 0.99, "HSE06-D3(BJ)": 1.62}, "dipole_e_Å": 0.63}, {"state": "the surface after the step", "is": "a minimum", "lengths_Å": {"W73–N106": 1.96, "H113–O100": 0.98, "N106–H113": 3.01}, "bonded_neighbours_Å": {"W73": "O38 1.77, O8 1.82, O7 1.99, O90 1.99, O79 2.07, N106 1.96", "O100": "H113 0.98, W45 1.86", "N106": "H114 1.02, C107 1.41, W73 1.96", "H113": "O100 0.98"}, "bader_charges_e": {"W73": 3.07, "O100": -1.12, "N106": -1.23, "H113": 0.65}, "gap_eV": {"r²SCAN+rVV10": 1.26, "HSE06-D3(BJ)": 1.86}, "band_edges_from_the_vacuum_eV": {"r²SCAN+rVV10": {"highest_filled": -6.27, "lowest_empty": -5.01}, "HSE06-D3(BJ)": {"highest_filled": -6.67, "lowest_empty": -4.81}}, "dipole_e_Å": 0.64}, {"state": "the settled product", "bonded_neighbours_Å": {"W73": "O38 1.76, O8 1.83, O90 1.97, O7 2.07, O79 2.07, N106 1.97", "O100": "H113 0.98, W45 1.86", "N106": "H114 1.02, C107 1.40, W73 1.97", "H113": "O100 0.98"}, "bader_charges_e": {"W73": 3.06, "O100": -1.12, "N106": -1.24, "H113": 0.65}, "gap_eV": {"r²SCAN+rVV10": 1.34, "HSE06-D3(BJ)": 1.94}, "dipole_e_Å": 0.72}], "notes_on_the_results": {"doubts": ["Its top is no saddle, but a structure on the way that stands in for one, so it's rough."]}}], "rates": {"about": "Rates are by transition-state theory, from each named method's energies on r²SCAN+rVV10's structures, with a value for each temperature. The spread is the range of the methods' logarithms. rev-vdW-DF2 and optB88-vdW are close kin, so their agreement shows little. Gases are ideal, with their translation, rigid rotation, symmetry number and spin. Calculated vibrations are r²SCAN+rVV10's harmonic ones, of the whole molecule and of the surface's light atoms that it engages. A small imaginary one counts as real, and any under 50 cm⁻¹ is raised to that. Estimated vibrations come from a rule of ours, which turns a gas's rigid motions into soft vibrations and is fitted to calculated ones, so their prefactors are only typical ones. On 919 calculated states, most of them outside that fit, it misses the free energy's thermal part by 12% on average (about 13-fold in a rate at 280 °C), and by far more with bulky ligands, so it's shifted to match a like calculated state where there is one. Every site is taken to cover 0.2 nm², to match the calculated one, to ignore its neighbours and to trap each molecule that strikes it while it's empty. Desorption follows from that by detailed balance. “At once” marks a constant over kT/h, about 10¹³ s⁻¹, where this theory fails and no spread is given. A reaction's rate is how fast an unreacted site is converted for good, if that were its only reaction. A product can fall back until its by-product leaves, or until a further step uses it up, which is assumed to take a second. Only the time that a site spends unreacted is counted, so a rate can exceed that step's. A reaction with no barrier, whose product lies below the bound molecule, is taken straight from the gas, with no wait as that molecule, so its rate is an upper limit. The rate includes the wait for a molecule, so it can't exceed the collisions, and methods that all reach that limit may still differ on the barrier. Tunnelling, other conformers and a weakly bound molecule's free gliding are left out, so the spread isn't the whole error. These are single steps on an ideal face, and not rates of growth.", "celsius": [150, 250, 350, 450], "gas_pressure_Pa": 10, "log10_collisions_with_a_site_per_second": [4.4, 4.4, 4.3, 4.3], "the_whole_molecule": {"vibrations": "calculated", "entropy_of_adsorption_J_per_mol_K_at_250_C_and_1_bar": -183, "desorption": {"log10_prefactor_per_second_at_250_C": 17.7, "arrhenius_activation_energy_eV_at_250_C": {"r²SCAN+rVV10": 1.0, "rev-vdW-DF2": 0.88, "optB88-vdW": 1.09, "HSE06-D3(BJ)": 1.02, "ωB97M-V": 0.97}, "log10_rate_constant_per_second": {"r²SCAN+rVV10": [5.8, 8.1, 9.7, 10.7], "rev-vdW-DF2": [7.2, 9.2, 10.6, 11.5], "optB88-vdW": [4.8, 7.3, 8.9, 10.1], "HSE06-D3(BJ)": [5.6, 7.9, 9.5, 10.6], "ωB97M-V": [6.1, 8.4, 9.8, 10.9], "spread": [2.4, 1.9, 1.7, 1.4]}}, "log10_share_of_sites_taken_if_it_did_not_react": {"r²SCAN+rVV10": [-1.4, -3.7, -5.3, -6.4], "rev-vdW-DF2": [-2.8, -4.8, -6.2, -7.2], "optB88-vdW": [-0.5, -2.9, -4.6, -5.8], "HSE06-D3(BJ)": [-1.2, -3.6, -5.1, -6.3], "ωB97M-V": [-1.7, -4.0, -5.5, -6.6], "spread": [2.3, 1.9, 1.6, 1.4]}}, "reactions": [{"equation": "aniline → C₆H₇N(H)*, with what it took from the face in brackets", "note": "No barrier was found on the path to its product. By r²SCAN+rVV10 at 150 °C its product mostly falls back, so its rate rests on the assumed further step, and would be higher if that is quicker.", "vibrations": "calculated", "log10_rate_of_first_reaching_its_product_per_site_per_second": {"r²SCAN+rVV10": [4.4, 4.4, 4.3, 4.3], "rev-vdW-DF2": [4.4, 4.4, 4.3, 4.3], "optB88-vdW": [4.4, 4.4, 4.3, 4.3], "HSE06-D3(BJ)": [4.4, 4.4, 4.3, 4.3], "ωB97M-V": [4.4, 4.4, 4.3, 4.3], "spread": [0.0, 0.0, 0.0, 0.0]}, "log10_rate_per_site_per_second_if_it_were_the_only_reaction": {"r²SCAN+rVV10": [0.5, -2.2, -4.1, -5.4], "rev-vdW-DF2": [-0.1, -2.7, -4.5, -5.8], "optB88-vdW": [2.1, -0.9, -3.0, -4.4], "HSE06-D3(BJ)": [0.6, -2.1, -4.0, -5.3], "ωB97M-V": [0.5, -2.3, -4.1, -5.4], "spread": [2.2, 1.8, 1.5, 1.4]}}, {"equation": "aniline → NHPh* + H*, by N–H scission", "note": "By r²SCAN+rVV10 at 150 °C its product mostly falls back, so its rate rests on the assumed further step, and would be higher if that is quicker.", "vibrations": "calculated and estimated", "over_its_transition_state_from_the_bound_molecule": {"log10_prefactor_per_second_at_250_C": 12.9, "log10_rate_constant_per_second": {"r²SCAN+rVV10": [-7.3, -3.5, -0.8, 1.1], "rev-vdW-DF2": [-6.8, -3.0, -0.5, 1.4], "optB88-vdW": [-7.4, -3.5, -0.9, 1.0], "HSE06-D3(BJ)": [-7.4, -3.5, -0.9, 1.0], "spread": [0.6, 0.5, 0.4, 0.4]}}, "log10_rate_per_site_per_second_if_it_were_the_only_reaction": {"r²SCAN+rVV10": [-9.8, -10.5, -11.0, -11.4], "rev-vdW-DF2": [-10.7, -11.3, -11.7, -12.0], "optB88-vdW": [-8.5, -9.3, -10.0, -10.5], "HSE06-D3(BJ)": [-9.1, -9.9, -10.5, -10.9], "spread": [2.2, 2.0, 1.7, 1.5]}}, {"equation": "OH* + aniline → NHPh* + H₂O", "note": "A constrained structure stands in for its transition state, so its rate is rough.", "vibrations": "calculated and estimated", "over_its_transition_state_from_the_bound_molecule": {"log10_prefactor_per_second_at_250_C": 12.9, "log10_rate_constant_per_second": {"r²SCAN+rVV10": [-8.1, -4.1, -1.4, 0.6], "rev-vdW-DF2": [-7.9, -3.9, -1.2, 0.8], "optB88-vdW": [-8.5, -4.4, -1.6, 0.4], "HSE06-D3(BJ)": [-7.6, -3.7, -1.0, 0.9], "spread": [0.9, 0.7, 0.6, 0.5]}}, "log10_rate_per_site_per_second_if_it_were_the_only_reaction": {"r²SCAN+rVV10": [-9.5, -7.8, -6.7, -5.8], "rev-vdW-DF2": [-10.6, -8.7, -7.4, -6.5], "optB88-vdW": [-9.0, -7.3, -6.2, -5.4], "HSE06-D3(BJ)": [-8.8, -7.3, -6.2, -5.4], "spread": [1.8, 1.4, 1.2, 1.1]}}]}, "notes_on_the_results": {"doubts": ["D3's coefficients for W switch near these structures, by a step of about 0.13 eV for each such atom, so HSE06-D3(BJ)'s values are less sure."]}, "run_times": ["placing of the adsorbate's starts, by geometry alone: 5 s on 4 vCPUs (AMD EPYC).", "relaxations with a learned potential, and not DFT, 2 runs (119 atoms): 3 to 42 s each on one shared H100.", "anneals by molecular dynamics, and relaxations with a learned potential, and not DFT, 4 runs (116 to 119 atoms): 46 to 56 s each on one shared H100.", "search for poses with the learned potential PET-MAD-S 1.6.0 and D3 (119 atoms): 1,634 s on 16 vCPUs (AMD EPYC).", "r²SCAN+rVV10 relaxation, with the learned potential PET-MAD choosing the steps, 14 runs (105 to 119 atoms): 43 to 776 s each on 16 vCPUs (AMD EPYC, Intel Xeon).", "r²SCAN+rVV10 single point, with a search for lower electronic states, 15 runs (105 to 119 atoms): 87 to 803 s each on 16 vCPUs (AMD EPYC).", "r²SCAN+rVV10 relaxation of a molecule in the DFT code, with the learned potential PET-MAD choosing the steps, 2 runs (3 to 14 atoms): 23 to 25 s each on 8 vCPUs (AMD EPYC).", "r²SCAN+rVV10 single point of a molecule in the DFT code, with a search for lower electronic states, 2 runs (3 to 14 atoms): 15 to 39 s each on 8 vCPUs (AMD EPYC).", "search for the step's paths with the learned potential PET-MAD and D3(BJ), 2 runs (119 atoms): 3,665 to 4,283 s each on 16 vCPUs (AMD EPYC).", "first guesses at the step's saddles with the learned potential PET-MAD and D3(BJ), 2 runs (119 atoms): 272 to 412 s each on 16 vCPUs (AMD EPYC, Intel Xeon).", "searches for saddles and their ends with a learned potential, and not DFT, 6 runs (119 atoms): 28 to 410 s each on one shared H100.", "turning groups about their bonds, with no energies, 2 runs: 2 to 3 s each on 4 vCPUs (Intel Xeon).", "checks of the proposed structures with the learned potential PET-MAD and D3(BJ), 2 runs (119 atoms): 326 to 635 s each on 8 vCPUs (AMD EPYC).", "r²SCAN+rVV10 search for saddles and their ends in the DFT code, with the learned potential PET-MAD choosing the steps, 3 runs (119 atoms): 803 to 8,583 s each on 16 vCPUs (AMD EPYC).", "rev-vdW-DF2 single point of a molecule in the DFT code, with a search for lower electronic states, 2 runs (3 to 14 atoms): 13 to 20 s each on 8 vCPUs (AMD EPYC).", "optB88-vdW single point of a molecule in the DFT code, with a search for lower electronic states, 2 runs (3 to 14 atoms): 11 to 19 s each on 8 vCPUs (AMD EPYC).", "HSE06-D3(BJ) single point of a molecule in the DFT code, with a search for lower electronic states, 2 runs (3 to 14 atoms): 16 to 25 s each on 8 vCPUs (AMD EPYC).", "rev-vdW-DF2 single point, with a search for lower electronic states, 6 runs (105 to 119 atoms): 56 to 85 s each on 16 vCPUs (AMD EPYC).", "optB88-vdW single point, with a search for lower electronic states, 6 runs (105 to 119 atoms): 71 to 106 s each on 16 vCPUs (AMD EPYC).", "HSE06-D3(BJ) single point, with a search for lower electronic states, 4 runs (105 to 119 atoms): 18 to 22 s each on one H200.", "rev-vdW-DF2 single points on 3 structures in the DFT code, with a search for lower electronic states (119 atoms): 156 s on 16 vCPUs (AMD EPYC).", "optB88-vdW single points on 3 structures in the DFT code, with a search for lower electronic states (119 atoms): 150 s on 16 vCPUs (AMD EPYC).", "HSE06-D3(BJ) single points on 3 structures in the DFT code, with a search for lower electronic states (119 atoms): 64 s on one H200.", "search for the lowest product with the learned potential PET-MAD and D3(BJ) (119 atoms): 552 s on 16 vCPUs (Intel Xeon).", "r²SCAN+rVV10 search near a path's top in the DFT code, with the learned potential PET-MAD choosing the steps (119 atoms): 1,009 s on 16 vCPUs (Intel Xeon).", "HSE06-D3(BJ) single point, with a search for lower electronic states, 2 runs (116 atoms): 21 to 26 s each on one H100.", "ωB97M-V single point, with a search for lower electronic states, 5 runs (105 to 119 atoms): 56 to 64 s each on one H200.", "ωB97M-V single point of a molecule in the DFT code, with a search for lower electronic states, 2 runs (3 to 14 atoms): 42 to 59 s each on 8 vCPUs (AMD EPYC).", "r²SCAN+rVV10 force constants by finite differences in the DFT code, 6 runs (105 to 119 atoms): 123 to 854 s each on 16 vCPUs (AMD EPYC, Intel Xeon).", "r²SCAN+rVV10 force constants by finite differences in the DFT code (14 atoms): 373 s on 8 vCPUs (AMD EPYC)."]}